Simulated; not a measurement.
{"formula": "Hf4FeCo", "space_group": "I422", "property": "surface energy and work function", "of": {"face": "(1 0 1)", "terminations": ["Hf, with Fe at 0.30 Å beneath it as cut", "Hf, with Co at 0.30 Å beneath it as cut"]}, "method": {"name": "r²SCAN on a slab", "program": "dft", "known_error": "In our r²SCAN tests on four faces of Fe and Ni, work functions were 0.25 to 1.0 eV too low, and Fe's mean surface energy matched measurement; other magnets' are untested."}, "notes": ["The slab was started in the crystal's magnetic order, and no other was tried at the face.", "The surface stress is rough: in our test on one face of a metal, it went from 0.8 to 1.9 N/m with the mesh and the thickness.", "The moments are sizes, for each element's outermost atoms, however deep those lie. Each is within a sphere whose radius is about 0.4 of its atom's shortest bond, so a change in that bond at the face changes the value by that alone.", "The cut breaks 34.7 Hf–Hf (3.07 to 3.56 Å), 7.7 Hf–Co (2.68 Å), 7.7 Hf–Fe (2.68 Å) and 3.9 Fe–Co (2.80 Å) bonds per nm², for the two new faces together.", "The slab's two sides differ, so its energy and stress are their means, and any pair of numbers is in the order of the terminations.", "The slab is bare and stoichiometric. A learned potential (PET-OMat) chose its cut and starting positions, from which r²SCAN relaxed it, with its middle held. A reconstruction may have been missed, and no other thickness was tried.", "The values leave out spin–orbit coupling.", "The remaining notes are on the crystal's structure and ground state.", "r²SCAN puts the magnetic metals Cr, Fe and Co too low in energy beside many of their compounds, so one that has been made can seem unstable, most of all where that element is among its competing phases.", "r²SCAN can give a metal moments that are too large, or that the real one lacks, and can choose the wrong order."], "caution": "The crystal's structure or ground state is in some doubt; see the notes after the results.", "values": {"mean_surface_energy_J_per_m2": 2.06, "work_function_eV": [3.86, 3.91], "mean_tensile_surface_stress_averaged_over_directions_N_per_m": 1.6, "outer_atoms_move_out_from_slab_middle_A": [{"Hf": -0.12}, {"Hf": -0.12}], "moment_within_spheres_of_topmost_atoms_μB": [{"Fe": 2.29, "Co": 0.45}, {"Fe": 0.66, "Co": 1.02}], "their_moment_within_spheres_in_the_crystal_μB": [{"Fe": 1.07, "Co": 0.68}, {"Fe": 1.07, "Co": 0.68}]}, "structure": {"cell": {"a": 6.206, "c": 5.601}, "sites": [["Hf", "8j", 0.3228, 0.8228, 0.25], ["Fe", "2a", 0, 0, 0], ["Co", "2b", 0, 0, 0.5]], "relaxed_in": "r²SCAN", "starting_structure": "a calculated one from the Alexandria database", "slab": {"atoms": 36, "thickness_A": 12.5, "surface_cell": {"a": 5.2, "b": 10.22, "gamma": 77.7}}}, "ground_state": {"method": "r²SCAN", "program": "dft", "energy_above_hull_meV_per_atom": 88, "magnetic_order": "antiferromagnetic"}, "notes_on_the_results": {"notes": ["The remaining notes are on the crystal's structure and ground state.", "In its magnetic order, a distortion strains the crystal by up to 0.3%, which is averaged out in the structure that is given."]}, "run_times": {"this_property": ["The learned potential PET-OMat, first guess at the structure, which DFT may not use (12 atoms): 13 s on 4 vCPUs (AMD EPYC).", "The learned potential PET-OMat, screening and relaxations of candidate slabs, 3 runs (at most 96 atoms): from 40 s (1 face) to 3.6 min (13 faces) on 16 vCPUs (AMD EPYC), summing to 5.5 min.", "r²SCAN relaxation in a fixed cell, 3 runs (spin-polarised, cell with vacuum): from 15 min (36 atoms, 28 k-points, 6 steps) to 35 min (48 atoms, 35 k-points, 10 steps) on 16 vCPUs, summing to 71 min.", "r²SCAN single point, 6 runs (spin-polarised): from 5.5 min (12 atoms, 1,056 k-points) to 27 min (48 atoms, 70 k-points, cell with vacuum) on 16 vCPUs (Intel Xeon), summing to 83 min.", "r²SCAN relaxation in a fixed cell, with its SCF unconverged (24 atoms, 49 k-points, spin-polarised, cell with vacuum): 49 min on 16 vCPUs (Intel Xeon).", "r²SCAN relaxation in a fixed cell, unfinished (24 atoms, 49 k-points, spin-polarised, cell with vacuum): 5.0 h on 32 vCPUs (Intel Xeon).", "r²SCAN relaxation in a fixed cell, unfinished (48 atoms, 28 k-points, spin-polarised, cell with vacuum): 6.0 h on 16 vCPUs (Intel Xeon).", "Together these used 312 vCPU-hours.", "These runs were for 5 cuts of its faces together."]}}